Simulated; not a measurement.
{"subject": "Segregation of H to the coincidence interface of Ir(111) with Ta-terminated WC-type TaN(0001)", "series": ["Guests at the coincidence interface of Ir(111) with Ta-terminated WC-type TaN(0001), in which the guest changes", "H at the interfaces of Ir (fcc), in which the other material or the faces that meet changes"], "method": "Plane-wave PAW r²SCAN, at a cutoff of 570 eV, with no spin–orbit coupling, zero-point energy or entropy. The periodic cell has 187 sites and one guest for every 1.02 nm² of the interface, 10.9 Å from its images. Its size is fixed, and its second interface, whose atoms are held, is 13.4 Å away across the Ir. The learned potential PET-MAD proposed forms at the interface from 72 starts. r²SCAN relaxed 7 of those forms, mostly the likeliest to be lowest. The perfect crystal, in a cell of 108 sites, was searched likewise. The starts had the guest both on sites and in holes, and an atom that it replaces goes to the perfect crystal. A guest beside a vacancy wasn't tried, and a large one may lie lower there. Nor was it tried on the sites of the TaN or inside that, where it may lie lower. Relaxations ran to 0.015 eV/Å, looser than the program's default, on 4 k-points with a Gaussian smearing of 0.25 eV. Each energy is a single point on 25 k-points, at a smearing of 0.15 eV, with a search for lower electronic states, extrapolated to no smearing. In those the program solves a few k-points and interpolates to the rest, which isn't its default, and the search's trials take a coarser mesh. The other cells' meshes are about as dense. The other methods are such single points on r²SCAN's lowest structures, scaled to their own volume of Ir: PBEsol (480 eV, lengths × 0.9959) and RPBE (480 eV, lengths × 1.011). Neighbours are an element's atoms up to 1.25 times as far as its nearest. A segregation energy is a form's energy less that of the guest's lowest form in the perfect crystal, so a negative one means that the interface binds it. Whether the guest would dissolve or precipitate isn't tested.", "known_errors": "In our tests on 6 cases at interfaces, twice the area moved the lowest segregation energy by 0.04 eV on average (8% of the mean size, and at most 0.11 eV), and the change in the work of separation by 0.07 eV on average (8% of the mean size, and at most 0.18 eV). Harder searches on other potentials found a form over 0.05 eV lower, in the bulk or at the interface, in none of 20 random cases, and on the faces in 4 of 20. None of those tests had a compound wire or SiO2. ", "lab_check": "Too few measurements could be compared to pass or fail our segregation energies at interfaces. Against the only one, a loosely measured enthalpy at Al's interface with Al₂O₃, r²SCAN bound the guest too weakly, by 57% of the measured size.", "clean_interface": {"method": "r²SCAN", "surface_cells_of_wire_and_partner": [16, 13], "angle_between_their_shortest_lattice_vectors_deg": 13.9, "wire_strain_percent": 0, "partner_principal_strains_percent": [2.7, 2.7], "wire_thickness_A": 13.4, "partner_thickness_A": 10.9, "wire_atoms_in_a_full_layer": 16, "wire_atoms_added_at_the_interface": 0, "wires_outer_layers": [{"atoms": 16, "spacing_from_the_partners_first_layer_A": 2.27}], "pairs_across_the_interface": {"Ir-N": {"shortest_A": 3.61}, "Ir-Ta": {"shortest_A": 2.5, "within_3.73_A": {"pairs_per_nm2": 52.7, "mean_A": 3.01}}}, "work_of_separation_J_m2": 6.1, "work_of_parting_one_layer_within_the_wire_J_m2": 3.76, "found_by": "learned potentials' searches over translations and the number of the wire's atoms, with the lowest forms relaxed in r²SCAN. The orientation and termination were chosen, and the interface was kept sharp."}, "in_the_perfect_crystal": [{"form": "interstitial", "r²SCAN": {"nearest_site_of_the_clean_cell_A": 1.92, "guest_to_neighbours_A": {"Ir": [1.96, 1.96, 1.97, 1.97, 1.97, 1.97]}, "guest_Voronoi_volume_A3": 7.6, "largest_move_of_the_host_A": 0.05, "guest_Bader_charge_e": -0.02}}, {"form": "interstitial", "r²SCAN": {"nearest_site_of_the_clean_cell_A": 1.66, "guest_to_neighbours_A": {"Ir": [1.77, 1.77, 1.77, 1.77]}, "guest_Voronoi_volume_A3": 8.7, "largest_move_of_the_host_A": 0.1, "guest_Bader_charge_e": -0.19, "above_the_lowest_eV": 0.16}}], "at_the_interface": [{"form": "interstitial, 0.9 Å from the plane, towards the TaN", "such_places_per_nm2": 0.98, "r²SCAN": {"nearest_site_of_the_clean_cell_A": 1.83, "guest_to_neighbours_A": {"Ta": [1.89, 1.89, 1.89], "N": [2.44, 2.44, 2.44]}, "guest_Voronoi_volume_A3": 10.1, "largest_move_of_the_host_A": 0.06, "guest_Bader_charge_e": -0.56, "segregation_energy_eV": -1.33}}, {"form": "interstitial, 1.0 Å from the plane, towards the TaN", "such_places_per_nm2": 2.93, "r²SCAN": {"nearest_site_of_the_clean_cell_A": 1.72, "guest_to_neighbours_A": {"Ta": [1.84, 1.84, 1.85], "N": [2.38, 2.39, 2.48], "Ir": [2.5, 2.7, 3.02]}, "guest_Voronoi_volume_A3": 9.4, "largest_move_of_the_host_A": 0.12, "guest_Bader_charge_e": -0.55, "segregation_energy_eV": -1.06}}, {"form": "interstitial, 1.1 Å from the plane, towards the TaN", "such_places_per_nm2": 2.93, "r²SCAN": {"nearest_site_of_the_clean_cell_A": 1.72, "guest_to_neighbours_A": {"Ta": [1.8, 1.81, 1.81], "N": [2.26, 2.35, 2.37]}, "guest_Voronoi_volume_A3": 8.6, "largest_move_of_the_host_A": 0.09, "guest_Bader_charge_e": -0.53, "segregation_energy_eV": -1.01}}, {"form": "interstitial, 0.8 Å from the plane, towards the TaN", "such_places_per_nm2": 2.93, "r²SCAN": {"nearest_site_of_the_clean_cell_A": 1.75, "guest_to_neighbours_A": {"Ta": [1.84, 1.85, 1.89], "Ir": [2.24, 2.66], "N": [2.44, 2.57, 2.58]}, "guest_Voronoi_volume_A3": 9.6, "largest_move_of_the_host_A": 0.18, "guest_Bader_charge_e": -0.57, "segregation_energy_eV": -0.83}}, {"form": "interstitial, 0.6 Å from the plane, towards the TaN", "such_places_per_nm2": 2.93, "r²SCAN": {"nearest_site_of_the_clean_cell_A": 1.74, "guest_to_neighbours_A": {"Ta": [1.87, 1.88, 1.93], "Ir": [1.88]}, "guest_Voronoi_volume_A3": 9.4, "largest_move_of_the_host_A": 0.15, "guest_Bader_charge_e": -0.57, "segregation_energy_eV": -0.68}}, {"form": "interstitial, on the plane", "such_places_per_nm2": 2.93, "r²SCAN": {"nearest_site_of_the_clean_cell_A": 1.71, "guest_to_neighbours_A": {"Ir": [1.81, 2.18], "Ta": [1.92, 2.08, 2.13]}, "guest_Voronoi_volume_A3": 9.4, "largest_move_of_the_host_A": 0.1, "guest_Bader_charge_e": -0.36, "segregation_energy_eV": -0.61}}], "lowest_form": {"segregation_energy_eV": {"r²SCAN": -1.33, "PBEsol": -1.12, "RPBE": -1.16}, "agreement": "The methods agree on the sign. In r²SCAN, PBEsol and RPBE the interface binds the guest. They span 0.21 eV, or 16% of the largest."}, "cohesion": {"method": "The cell is parted between its two materials by 13 Å of vacuum, with a dipole correction, and relaxed. The change in the work of separation is the guest's energy on the faces less that in its lowest form at the interface (Rice and Wang's measure), so a positive one strengthens it and a negative one embrittles it. This is ideal brittle parting, with no plasticity, and it matters only as far as the guest gathers there. r²SCAN relaxed 5 of the potential's forms on the faces. The two materials stay joined at the cell's second interface.", "lab_check": "This sort missed its lab check, of the sign of a guest's effect on adhesion. With the guest in the lowest form that counted on either face, r²SCAN (in some cases r²SCAN+rVV10) had the right sign in 12 of 13 cases where it lowers a measured adhesion, and in 6 of 11 where it raises one (3 of 11 before we found values on oxides' faces unsound, and stopped counting them). With the guest kept on the wire's face those were 9 of 13 and 9 of 11. Most of the measurements are loose, and a bare face can be far more reactive than a real one.", "doubts": ["Some of these results are doubtful; see the notes after them."], "with_the_guest_on_the_face_of_the_wire": {"form": "added, 1.7 Å beyond the outermost plane of the face of Ir", "r²SCAN": {"guest_to_neighbours_A": {"Ir": [1.58]}, "largest_move_of_the_host_A": 0.1, "guest_Bader_charge_e": -0.06, "change_in_work_function_eV": -0.01, "segregation_energy_eV": -1.64}, "change_in_work_of_separation_eV_per_guest": {"r²SCAN": -0.32, "PBEsol": -0.33, "RPBE": -0.34}, "at_this_coverage": {"r²SCAN": {"J_m2": -0.05, "percent_of_the_clean_work": -0.8}}, "agreement": "The methods agree on the sign. In r²SCAN, PBEsol and RPBE it lowers the work of this parting, which isn't the easiest. They span 0.02 eV, or 6% of the largest."}, "with_the_guest_on_the_face_of_the_other_material": {"form": "added, 0.9 Å beyond the outermost plane of the face of TaN", "r²SCAN": {"guest_to_neighbours_A": {"Ta": [2.0, 2.0, 2.0]}, "largest_move_of_the_host_A": 0.02, "guest_Bader_charge_e": -0.71, "change_in_work_function_eV": 0.0, "segregation_energy_eV": -2.57}, "change_in_work_of_separation_eV_per_guest": {"r²SCAN": -1.25, "PBEsol": -1.24, "RPBE": -1.22}, "at_this_coverage": {"r²SCAN": {"J_m2": -0.2, "percent_of_the_clean_work": -3.2}}, "agreement": "The methods agree on the sign. In r²SCAN, PBEsol and RPBE it lowers the work of separation of the interface. They span 0.03 eV, or 2% of the largest."}, "notes_on_the_results": {"doubts": ["In r²SCAN, on the faces, the cell without the guest is magnetic, which may be an artefact.", "The clean Ir parts more easily within itself, so this isn't where the joint would break, and its own atoms may also gain by staying on the other face."]}}, "structure": {"about": "The lowest form at the interface, relaxed in r²SCAN, in Å, from the guest outwards. The interface is normal to z.", "cell": [[10.875, 0.0, 0.0], [-5.437, 9.418, 0.0], [-5.437, 3.139, 24.319]], "atoms": "H 0.00 0.00 0.00; Ta 1.27 1.38 0.21; Ta -1.83 0.41 0.21; Ta 0.56 -1.79 0.21; N 1.71 -0.47 1.68; N -0.45 1.71 1.68; N -1.26 -1.25 1.68; Ir -0.09 -1.55 -2.22; Ir 1.39 0.70 -2.22; Ir -1.31 0.85 -2.22; Ta 3.35 -0.87 0.22; Ta -2.43 -2.47 0.22; Ta -0.92 3.34 0.22; Ta 1.24 1.21 3.09; Ta 0.43 -1.69 3.09; Ta -1.68 0.47 3.09; Ir 2.63 -1.65 -2.07; Ir 0.11 3.10 -2.06; Ir -2.74 -1.45 -2.07; N 2.50 2.45 1.70; N 0.87 -3.39 1.70; N -3.37 0.94 1.70; Ir 1.21 -3.89 -1.96; Ir 2.76 2.99 -1.96; Ir -3.97 0.90 -1.96; Ta 4.16 2.02 0.25; Ta -0.34 -4.61 0.25; Ta -3.83 2.60 0.25; Ta 3.35 -0.96 3.09; Ta -0.85 3.38 3.09; Ta -2.50 -2.42 3.09; Ir 1.35 -0.83 -4.38; Ir -1.40 -0.75 -4.38; Ir 0.05 1.59 -4.38; Ir -1.45 -3.95 -2.01; Ir 4.15 0.72 -2.01; Ir -2.70 3.23 -2.01; Ta 2.58 -3.93 0.22; Ta -4.69 -0.27 0.22; Ta 2.11 4.20 0.22; N 1.67 -0.47 4.52; N -0.43 1.68 4.52; N -1.25 -1.21 4.52; N 3.77 -2.65 1.66; N 0.40 4.59 1.66; N -4.18 -1.94 1.66; N 4.60 0.27 1.71; N -2.54 3.85 1.71; N -2.07 -4.12 1.71; Ir -0.04 -3.15 -4.33; Ir 2.75 1.54 -4.33; Ir -2.71 1.62 -4.33; Ta 2.08 4.11 3.09; Ta 2.51 -3.86 3.09; Ta -4.60 -0.25 3.09; Ta -3.77 2.65 3.11; N 2.49 2.42 4.53; N 0.85 -3.37 4.53; N -3.34 0.95 4.53; Ir -2.74 -3.10 -4.31; Ir 4.06 -0.82 -4.31; Ir -1.32 3.93 -4.31; Ir 5.40 -1.59 -2.02; Ir 2.72 -3.17 -4.33; Ir -4.11 -0.77 -4.33; Ir 1.38 3.94 -4.33; Ir 4.11 -3.94 -2.02; Ta 1.24 1.22 5.96; Ta 0.43 -1.69 5.96; Ta -1.68 0.47 5.96; Ta 5.44 -3.14 0.21; N 3.77 -2.65 4.52; N 0.41 4.59 4.52; N -4.18 -1.94 4.52; N 4.60 0.24 4.53; N -2.51 3.86 4.53; N -2.09 -4.11 4.53; N -5.44 3.14 1.73; Ir -5.44 3.14 -1.89; Ir 0.00 0.00 -6.57; Ta 3.35 -0.95 5.96; Ta -0.85 3.38 5.96; Ta -2.50 -2.42 5.96; Ta 5.44 -3.14 3.08; Ir -5.43 1.57 -4.28; Ir 2.72 0.00 -6.55; Ir -1.36 -2.35 -6.55; Ir -1.36 2.36 -6.55; Ir 1.35 -2.38 -6.55; Ir 1.38 2.37 -6.55; Ir -2.74 0.02 -6.55; Ir -4.08 3.94 -4.28; Ta -3.77 2.65 5.95; Ta 2.08 4.11 5.96; Ta 2.51 -3.86 5.96; Ta -4.60 -0.25 5.96; N 1.68 -0.44 7.39; N -0.46 1.68 7.39; N -1.22 -1.24 7.39; Ir 5.44 -3.14 -4.33; Ta -6.70 1.94 3.11; N -5.44 3.14 4.53; Ir 0.00 -4.72 -6.52; Ir 4.09 2.36 -6.52; Ir -4.09 2.36 -6.52; Ir 4.07 -2.36 -6.53; Ir 6.80 -3.89 -2.02; N 2.50 2.45 7.35; N 0.87 -3.39 7.35; N -3.38 0.95 7.35; Ta -5.85 4.83 3.11; Ir 5.42 0.02 -6.52; Ir 2.71 -4.73 -6.52; Ta 5.44 -3.14 5.96; N -2.54 3.85 7.34; N 3.77 -2.64 7.38; N 0.40 4.59 7.38; N -4.18 -1.94 7.38; Ir 1.36 0.80 -8.76; Ir 0.01 -1.57 -8.76; Ir -1.37 0.78 -8.76; Ir -6.81 3.92 -4.28; Ta 1.22 1.35 8.83; Ta 0.56 -1.74 8.83; Ta -1.78 0.39 8.83; Ta -6.70 1.94 5.95; Ir 2.72 -1.55 -8.75; Ir -2.70 -1.58 -8.75; Ir -0.02 3.13 -8.75; Ta 3.36 -0.85 8.83; Ta -0.94 3.34 8.83; Ta -2.42 -2.49 8.83; Ta -5.85 4.83 5.95; N -5.44 3.14 7.33; N -6.27 0.27 7.34; Ir 1.36 -3.93 -8.75; Ir -4.09 0.79 -8.75; Ir 2.72 3.14 -8.75; Ir -1.34 -3.94 -8.76; Ir 4.08 0.81 -8.76; Ir -2.74 3.13 -8.76; Ir 6.79 -2.34 -6.53; Ir 5.45 -4.71 -6.53; Ta -3.83 2.60 8.81; Ta -4.67 -0.25 8.83; Ir 4.07 -3.93 -8.72; Ir 5.44 -1.56 -8.72; Ir -5.44 3.14 -8.77; Ta -2.88 5.50 8.83; Ta 5.44 -3.14 8.82; Ir -0.03 1.56 -10.98; Ir 1.36 -0.75 -10.98; Ir -1.34 -0.81 -10.98; Ta -6.71 2.02 8.81; Ir 1.38 0.67 11.24; Ir -1.27 0.86 11.24; Ir -0.11 -1.53 11.24; Ir 2.69 1.59 -10.97; Ir -2.72 1.54 -10.98; Ir 0.03 -3.12 -10.98; Ir 8.17 -4.70 -6.52; Ir 2.66 -1.67 11.10; Ir 0.11 3.14 11.10; Ir -2.78 -1.47 11.10; Ta -5.77 4.80 8.81; Ir 2.73 -3.09 -10.94; Ir 4.09 -0.73 -10.94; Ir 6.80 -3.93 -8.72; Ir -3.94 0.89 11.02; N -7.50 5.29 7.34; Ir -2.68 3.26 11.05; Ir 1.35 -5.47 -10.99; Ir 5.46 1.57 -10.99; Ir -1.32 5.51 11.05; Ir -5.45 -1.61 11.05; Ir 5.44 -3.14 -10.87; Ir -5.44 3.14 10.97; Ir 4.02 -5.51 -10.94; Ir 6.83 -0.83 -10.94; Ir -6.71 0.68 11.05; Ir -4.24 5.56 11.02; Ta -8.76 4.17 8.83; Ir 6.74 -5.51 -10.94; Ir -8.13 2.97 11.02; Ir 8.19 -3.18 -10.94; Ir -6.93 5.47 11.05; Ir 9.50 -5.51 -10.99; Ir -9.55 5.53 11.05"}, "run_times": ["relaxations with the learned potential PET-MAD, which propose the guest's sites, 3 runs (108 to 187 atoms): 157 to 459 s each on 16 vCPUs (AMD EPYC).", "r²SCAN relaxation, 4 runs (108 to 109 atoms): 135 to 342 s each on 8 vCPUs (AMD EPYC).", "r²SCAN single point, with a search for lower electronic states, in the DFT code (108 atoms): 302 s on 16 vCPUs (AMD EPYC).", "r²SCAN single point, with a search for lower electronic states, in the DFT code, 2 runs (109 atoms): 42 to 46 s each on one H100.", "PBEsol stresses of the perfect crystal, for its lattice, in the DFT code (1 atoms): 5 s on 16 vCPUs (AMD EPYC).", "PBEsol single point, with a search for lower electronic states, in the DFT code, 7 runs (108 to 188 atoms): 21 to 88 s each on one H200.", "RPBE stresses of the perfect crystal, for its lattice, in the DFT code (1 atoms): 5 s on 16 vCPUs (AMD EPYC).", "RPBE single point, with a search for lower electronic states, in the DFT code (109 atoms): 26 s on one H100.", "RPBE single point, with a search for lower electronic states, in the DFT code, 6 runs (108 to 188 atoms): 22 to 84 s each on one H200.", "r²SCAN relaxation, 6 runs (187 to 188 atoms): 408 to 854 s each on 16 vCPUs (AMD EPYC).", "r²SCAN relaxation, 11 runs (187 to 188 atoms): 21 to 65 s each on one H200.", "r²SCAN single point, with a search for lower electronic states, in the DFT code (187 atoms): 1,683 s on 32 vCPUs (AMD EPYC).", "r²SCAN single point, with a search for lower electronic states, in the DFT code, 10 runs (187 to 188 atoms): 97 to 454 s each on one H200."]}